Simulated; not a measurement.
{"formula": "PdAuSe2", "space_group": "R-3m", "property": "electric field gradients and quadrupole couplings", "method": {"name": "r²SCAN", "program": "dft", "known_error": "These runs use's own PAW data, which differ from the ground state's."}, "notes": ["The gradients are for atoms at rest. Vzz is the tensor's principal value of largest size. A coupling is the size of eQVzz/h, for the isotope's tabulated quadrupole moment Q (Stone, IAEA, INDC(NDS)-0833, 2021).", "Spin–orbit coupling is left out, which can move the gradients at and beside Au. In our tests it moved some heavy elements' by next to nothing, and Bi's in Bi₂Se₃ by over half."], "caution": "Some of these results are doubtful; see the notes after them.", "values": {"sites": {"Pd": {"Vzz_1e21_V_per_m2": null}, "Au": {"Vzz_1e21_V_per_m2": -36.0, "asymmetry": 0.0, "Vzz_axis": "along c (towards a neighbouring Se)", "isotope": "197Au", "quadrupole_coupling_size_MHz": 476, "highest_NQR_line_MHz": 238}, "Se": {"Vzz_1e21_V_per_m2": 3.29, "asymmetry": 0.0}}}, "structure": {"cell": {"a": 3.801, "c": 22.231}, "sites": [["Pd", "3a", 0, 0, 0], ["Au", "3b", 0, 0, 0.5], ["Se", "6c", 0, 0, 0.3916]], "relaxed_in": "r²SCAN", "starting_structure": "a calculated one from the Alexandria database"}, "ground_state": {"method": "r²SCAN", "program": "dft", "energy_above_hull_meV_per_atom": 86, "magnetic_order": "none"}, "notes_on_the_results": {"notes": ["In 10²¹ V/m², Vzz comes out as +2.68 (asymmetry 0.00) at Pd. That isn't given as a value, since it's what is left of large parts that cancel, on which our codes have disagreed.", "By Löwdin's projections in the DFT code, Au's d orbitals hold 9.69 electrons, and dxy + dx²−y² − (dxz + dyz)/2 − dz² is +0.23, with z along the axis of Vzz. These counts move charge from anions to cations, so they compare only between sites with like neighbours, and to about 0.03 electron. A positive imbalance makes Vzz more positive, but uneven p orbitals, which aren't counted, often outweigh it.", "The gradient at Au is less sure than the known error says. Those of linear gold(I) were 11 to 38% too small, and those of square-planar gold(III) up to 1.9 mm/s off, most of all where the measured one is near zero.", "At Se, a coarser mesh of k-points may change the gradient by up to a quarter, or by 0.04 × 10²¹ V/m² where it is small."]}, "run_times": {"this_property": ["r²SCAN single point with electric field gradients (4 atoms, 10,800 k-points): 2.6 min on 4 vCPUs (Intel Xeon).", "r²SCAN single point with electric field gradients on a coarser k-mesh as a check (4 atoms, 4,624 k-points): 2.5 min on 4 vCPUs (Intel Xeon).", "r²SCAN single point (4 atoms, 2,700 k-points): 32 s on 4 vCPUs (Intel Xeon).", "Together these used 22 vCPU-minutes."]}}